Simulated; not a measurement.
{"formula": "RuSbTe", "space_group": "P2_1/c", "property": "Seebeck coefficient against doping and temperature", "of": {"carriers": "electrons"}, "method": {"name": "Boltzmann equation at a constant relaxation time, on HSE06's bands with spin–orbit coupling, as our own script fitted them to its levels and r²SCAN's", "program": "The DFT code and BoltzTraP2 26.3.1", "known_error": "In our tests on 16 doped crystals with gaps under 1 eV in r²SCAN, it missed 66 measured coefficients by 20 μV/K in the median, and nine in ten by under 70."}, "notes": ["BoltzTraP2 interpolated the bands from 399 k-points that symmetry leaves distinct, and misses further points near the edges by about 1 meV.", "Each mass is that of one parabolic band with as many electrons and the same conductivity or Seebeck coefficient. Those are of the electrons alone, and count the undoped crystal's own among them.", "The values without an axis are for grains of all orientations side by side. In so low a symmetry the axes are the conductivity's principal ones, which are found anew at each doping and temperature.", "While one sign of carrier conducts, the coefficient depends on how the relaxation time changes with energy, and not on its length. The second set of values has scattering in proportion to the density of states, which in doped crystals missed measurements by more, nearly always falling short, and sometimes had the wrong sign.", "Doping only moves the Fermi level in the static crystal's bands, which is crude at 10²¹ per cm³. Phonon drag and polarons are left out, and whether the crystal can be so doped or so heated isn't calculated."], "caution": "Some of these results are doubtful; see the notes after them.", "structure": {"cell": {"a": 6.648, "b": 6.565, "c": 6.712, "beta": 113.97}, "sites": [["Ru", "4e", 0.2233, 0.0003, 0.2062], ["Sb", "4e", 0.3591, 0.1396, 0.618], ["Te", "4e", 0.1538, 0.635, 0.3201]], "relaxed_in": "r²SCAN", "starting_structure": "a calculated one from the Materials Project"}, "values": {"net_doping_per_cm3": [1e+18, 1e+19, 1e+20, 1e+21], "seebeck_coefficient_microvolt_per_K": {"300 K": [-674, -476, -283, -117], "600 K": [-763, -565, -367, -176], "900 K": [-356, -594, -404, -207]}, "seebeck_coefficient_with_scattering_by_density_of_states_microvolt_per_K": {"300 K": [-610, -413, -223, -82], "600 K": [-716, -520, -324, -153], "900 K": [138, -545, -380, -195]}, "seebeck_coefficient_by_axis_microvolt_per_K": {"best conducting": {"300 K": [-664, -466, -272, -112], "600 K": [-757, -559, -362, -176], "900 K": [-447, -593, -401, -205]}, "second": {"300 K": [-660, -462, -270, -127], "600 K": [-779, -581, -382, -181], "900 K": [-382, -603, -413, -213]}, "third": {"300 K": [-712, -514, -318, -110], "600 K": [-753, -555, -358, -170], "900 K": [-194, -583, -398, -203]}}, "conductivity_over_relaxation_time_1e18_per_ohm_m_s": {"300 K": [0.012, 0.12, 1.3, 14], "600 K": [0.013, 0.13, 1.3, 14], "900 K": [0.022, 0.13, 1.3, 13]}, "conductivity_over_relaxation_time_by_axis_1e18_per_ohm_m_s": {"best conducting": {"300 K": [0.018, 0.18, 1.8, 18], "600 K": [0.018, 0.18, 1.8, 18], "900 K": [0.027, 0.18, 1.8, 18]}, "second": {"300 K": [0.01, 0.1, 1.0, 13], "600 K": [0.012, 0.12, 1.2, 13], "900 K": [0.021, 0.13, 1.3, 13]}, "third": {"300 K": [0.0089, 0.089, 0.95, 10], "600 K": [0.01, 0.1, 1.0, 9.9], "900 K": [0.019, 0.098, 0.97, 9.6]}}, "undoped_seebeck_coefficient_microvolt_per_K": {"600 K": 394, "900 K": 225}, "undoped_seebeck_coefficient_with_scattering_by_density_of_states_microvolt_per_K": {"600 K": 802, "900 K": 498}, "undoped_seebeck_coefficient_by_axis_microvolt_per_K": {"best conducting": {"600 K": 256, "900 K": 108}, "second": {"600 K": 563, "900 K": 377}, "third": {"600 K": 370, "900 K": 195}}, "undoped_conductivity_over_relaxation_time_1e18_per_ohm_m_s": {"600 K": 0.00037, "900 K": 0.021}, "undoped_conductivity_over_relaxation_time_by_axis_1e18_per_ohm_m_s": {"best conducting": {"600 K": 0.0004, "900 K": 0.022}, "second": {"600 K": 0.00038, "900 K": 0.021}, "third": {"600 K": 0.00034, "900 K": 0.019}}, "undoped_carriers_of_each_sign_per_cm3": {"600 K": 8100000000000000.0, "900 K": 5.1e+17}, "fermi_level_above_the_conduction_band_bottom_eV": {"300 K": [-0.13, -0.07, -0.01, 0.09], "600 K": [-0.32, -0.2, -0.08, 0.07], "900 K": [-0.52, -0.35, -0.17, 0.03]}, "conductivity_mass_in_electron_masses": {"300 K": [2.3, 2.3, 2.2, 2.0], "600 K": [2.1, 2.1, 2.1, 2.1], "900 K": [2.1, 2.1, 2.1, 2.1]}, "seebeck_mass_in_electron_masses": {"300 K": [4.1, 4.1, 4.1, 4.3], "600 K": [4.0, 4.0, 4.0, 3.9], "900 K": [3.6, 3.6, 3.6, 3.4]}, "highest_power_factor_over_relaxation_time_1e10_W_per_m_K2_s": {"300 K": 19, "600 K": 42, "900 K": 58}, "doping_at_that_power_factor_per_cm3": {"300 K": 1e+21, "600 K": 1e+21, "900 K": 1e+21}, "seebeck_coefficient_at_that_power_factor_microvolt_per_K": {"300 K": -119, "600 K": -176, "900 K": -207}, "gap_of_these_bands_eV": 1.05}, "ground_state": {"method": "r²SCAN", "program": "dft", "energy_above_hull_meV_per_atom": 18, "magnetic_order": "none"}, "notes_on_the_results": {"notes": ["The bands are r²SCAN's, corrected by a fit to HSE06's own levels at 51 k-points. Near the edges the fit misses a point that is left out of it by about 9 meV, on average.", "The bands have a gap of 1.05 eV, against a gap of 0.69 eV in r²SCAN with spin–orbit coupling.", "Within 0.3 eV of their bottom, the conduction bands have minima at Γ (one valley), at a point near k = (0.2, 0.5, 0.23) (2 valleys, 0.18 eV higher) and at the zone-boundary point k = (0.5, 0.5, −0.5) (one valley, 0.23 eV higher). Here k is in the reciprocal axes of the conventional cell. Valleys with a barrier of under 15 meV between them count as one.", "The undoped crystal's own electrons and holes change the coefficient by 10 μV/K or more up to 10¹⁸ per cm³ at 900 K, and the second set's often at heavier doping and lower temperature too. Those values hang on the gap, and on giving electrons and holes the same relaxation time.", "The undoped values hang on the gap, and the coefficient above all on the assumption that electrons and holes have the same relaxation time. At 600 K they hold only for a perfect crystal, since a real one's defects can outnumber so few carriers. At 600 K the coefficient can be tens of μV/K off, since the sums count no state over 18 kT from the Fermi level. At 300 K the gap is too wide for the sums to give them.", "The highest power factor is sought among the dopings of 10¹⁷ to 10²¹ per cm³ that give the coefficient the carriers' own sign, and leave the Fermi level within 0.5 eV of the gap. At 600 and 900 K it is still rising at one of those limits.", "The remaining notes are on the crystal's structure and ground state.", "The crystal lies 18 meV per atom above another structure of this formula, one from our own calculations in space group P2_1/c too but with its atoms arranged differently.", "Without spin–orbit coupling, a narrow gap in r²SCAN of a compound of Sb, Te, Hg or Tl can be too wide as well as too narrow."]}, "run_times": {"this_property": ["r²SCAN+SOC single point with band energies, 10 runs (12 atoms, 72 k-points): from 21 s (bands at 9 k-points) to 65 s (bands at 42 k-points) on 16 vCPUs (AMD EPYC), summing to 7.5 min.", "Gaussian-process model of a hybrid's correction to the bands, 4 runs: 3 to 4 s each on 4 vCPUs (AMD EPYC), summing to 13 s.", "HSE06+SOC single point with band energies, 6 runs (12 atoms, 20 k-points, light settings): from 1.8 min (bands at 6 k-points) to 3.6 min (bands at 9 k-points) on 32 vCPUs (AMD EPYC), summing to 15 min.", "BoltzTraP2, band interpolation and Boltzmann transport (12 atoms, 12 bands, 399 irreducible k-points): 7 s on 4 vCPUs (AMD EPYC).", "BoltzTraP2, band interpolation and search for valleys (12 atoms, 12 bands, 399 irreducible k-points): 5 s on 4 vCPUs (AMD EPYC).", "Together these used 10 vCPU-hours."]}}